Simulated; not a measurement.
{"material": "amorphous SiO₂/largely crystalline HfO₂ with an oxide layer of 75% Zr and 25% Nd", "family": "dipole layers between amorphous silica and largely crystalline hafnia", "design": {"dopant": "Zr", "codopant": "Nd", "share": 25}, "added_cations_1e14_per_cm2": {"Nd": 1.81, "Zr": 5.44}, "method": "Learned potentials made this structure. NEP89 quenched the two films, and PET-MAD relaxed them, and then, with every mass set to 25 u, melted the middle of the stack at 5000 K, held it at 3200 K for 4.5 ps, cooled it to 1400 K in 9 ps and then to 100 K, and relaxed it. r²SCAN in our DFT code at 500 eV (PAW, Γ point, dipole correction) then relaxed it for up to 12 steps, towards 0.12 eV/Å. Atoms tagged 0 stayed where the potentials put them, and those tagged 2 moved as one body. The undoped stacks' and crystalline oxides' values were calculated beforehand in our DFT code, with the same PAW files. A threshold shift is the vacuum step of a blank, which is the same stack with a layer of HfO₂, less this stack's. The learned potential is poor for open 4f shells, so it melted La in place of Nd, and only the DFT relaxation tells the two apart. There Nd is trivalent, with its 4f electrons held in the core, so their levels are left out of the gap.", "check_against_measurements": "This method missed its check: for six elements, differences between mean shifts were 0.32 V off, where 0.25 was allowed and predicting no change gives 0.44. That supports a large change's direction, and not its size. The other quantities are unchecked. No measured shift was compared for Nd. No measured shift was compared for Zr.", "limits": "There is no silicon channel, gate metal or fixed charge, and the layer was put at the interface by hand. The potentials have no explicit long-range electrostatics. PET-MAD's energies favour large dipoles more than r²SCAN's do, so it probably exaggerates differences between layers. The slab's free faces can set its gap. The melt's height is fixed by an assumed volume for each oxide, which the added thickness mostly repeats.", "note": "This is one small glass. Its step scatters from glass to glass by 0.6 to 1.2 V, depending on the layer, so only the mean of many is a prediction. A state's shares are as our DFT code divides it among the atoms, and another division would give other shares.", "caution": "Some of these results are doubtful; see the notes after them.", "zero_of_the_shifts": "The blank only adds HfO₂ to HfO₂, which should shift nothing, yet its vacuum step lies 0.26 ± 0.05 V from that of the stack with no layer, for an unknown cause. So the zero of these shifts is unsure by about that much, and those from the blank were mostly more negative than the measured ones. This layer's mean shift is negative from the blank and positive from the stack with no layer, so the calculation doesn't show which way it moves a threshold.", "threshold_shift_of_all_cells_V": {"mean": -0.208, "standard_error": 0.073, "cells": 128, "mean_from_the_stack_with_no_layer": 0.056}, "r2SCAN": {"vacuum_step_hafnia_less_silica_eV": -0.568, "slab_gap_eV": 4.119, "highest_filled_state_shares": {"O": 0.96, "Si": 0.0, "Hf": 0.03, "Zr": 0.0, "Nd": 0.0}, "lowest_empty_state_shares": {"O": 0.39, "Si": 0.01, "Hf": 0.13, "Zr": 0.38, "Nd": 0.09}, "threshold_shift_V": -0.382, "largest_force_left_eV_per_angstrom": 0.359, "dopants": {"Nd": {"effective_coordination_number": 5.61, "oxygen_bond_angstrom": 2.396, "share_of_its_oxygens_on_Si": 0.64, "share_of_its_oxygens_on_Hf": 0.36}, "Zr": {"effective_coordination_number": 5.17, "oxygen_bond_angstrom": 2.075, "share_of_its_oxygens_on_Si": 0.32, "share_of_its_oxygens_on_Hf": 0.76}}, "Si_O_Si_bridges": 39, "oxygens_on_one_Si": 18, "O_O_bonds": 0}, "structure_from_the_learned_potentials": {"cell_angstrom": [10.5, 10.5, 29.0], "elements": "O O O O Si O O Si O O O Si O O Si O O Si O O O O O O O O O O Si O Si O Si O O Si O Si O O O O Si O Si O O Si O O Si Si Si O O Si O O O O O Si Si O Si Si O Si Si Si O O O O O O O O O O Hf Hf Hf Hf Hf O Hf O O Hf Hf O O O O O O O O Hf O O O Hf Hf O Hf O O Hf Hf O Hf O O Hf O O O O O O Hf O O Hf Hf Hf O O Hf Hf Hf O Hf O O O O O O O O O Zr O Zr O O Zr O O Nd O O Zr O O O O O Zr O Zr O O Nd", "tags": "01000010101100001000110010110110011101110110101010101000111111100011011021212121222121112212122222112212122111122221211112211211211122221111122111111111111111111111111", "positions_angstrom": [[1.927, 1.31, 7.672], [10.018, 9.306, 12.042], [3.949, 4.829, 5.901], [0.362, 1.265, 5.551], [1.901, 1.433, 6.039], [4.692, 8.739, 5.417], [4.95, 9.547, 13.858], [2.369, 4.428, 6.031], [0.571, 0.95, 18.061], [0.579, 6.617, 7.475], [0.217, 7.95, 9.989], [6.09, 0.087, 13.321], [9.398, 4.539, 7.252], [5.057, 4.369, 8.102], [8.849, 8.543, 6.097], [2.846, 0.21, 5.525], [0.872, 1.554, 15.572], [0.757, 1.27, 8.789], [10.086, 7.746, 5.376], [2.122, 8.178, 5.896], [1.169, 9.89, 14.194], [6.192, 5.358, 10.111], [7.41, 8.107, 5.464], [7.438, 3.297, 8.477], [5.737, 2.718, 10.214], [5.612, 6.641, 6.711], [5.076, 7.922, 9.682], [1.528, 7.808, 12.656], [5.364, 5.053, 6.671], [4.117, 6.07, 11.468], [3.745, 4.993, 12.655], [6.166, 9.104, 7.535], [8.04, 3.655, 7.0], [1.977, 1.704, 13.23], [0.06, 5.222, 9.58], [9.197, 8.172, 9.257], [9.86, 1.13, 7.984], [10.275, 1.059, 16.63], [3.453, 1.585, 10.715], [0.928, 2.637, 9.651], [2.357, 2.89, 5.478], [8.684, 9.589, 9.86], [9.341, 5.657, 10.569], [6.804, 4.389, 6.19], [1.84, 0.797, 14.533], [1.598, 4.3, 7.487], [9.945, 4.696, 15.595], [5.981, 8.136, 6.227], [5.735, 0.814, 11.902], [1.528, 5.65, 5.276], [4.995, 1.268, 10.52], [9.491, 1.085, 6.397], [6.138, 3.982, 9.238], [8.904, 10.156, 5.945], [3.611, 9.394, 7.723], [0.962, 7.053, 5.958], [4.862, 3.829, 13.006], [0.569, 0.239, 10.081], [8.463, 6.821, 9.816], [2.688, 8.143, 15.228], [8.609, 4.364, 11.054], [9.614, 10.461, 10.924], [5.446, 6.701, 10.782], [8.875, 8.168, 7.671], [4.966, 9.235, 8.614], [0.256, 5.11, 7.99], [6.313, 7.223, 12.064], [0.258, 7.93, 11.637], [3.306, 9.262, 6.123], [1.404, 8.303, 14.236], [5.203, 0.115, 9.43], [8.444, 2.309, 6.177], [2.56, 6.566, 23.662], [2.4, 0.206, 20.025], [2.556, 1.317, 23.665], [5.984, 0.036, 20.07], [6.057, 9.006, 23.72], [9.169, 2.841, 19.266], [4.305, 1.356, 21.71], [2.189, 8.03, 19.712], [9.558, 5.195, 22.19], [4.308, 2.61, 23.294], [0.809, 7.858, 23.292], [7.83, 1.453, 19.708], [7.806, 7.859, 23.292], [9.974, 8.033, 19.788], [0.732, 6.484, 19.4], [9.524, 5.439, 20.076], [7.807, 1.359, 21.71], [0.808, 2.608, 23.293], [9.473, 8.122, 16.656], [2.558, 9.007, 23.724], [2.225, 6.293, 17.749], [0.809, 4.08, 21.904], [0.804, 1.358, 21.708], [2.558, 3.758, 23.722], [9.556, 6.563, 23.662], [7.805, 6.609, 21.707], [4.271, 2.871, 17.994], [0.783, 9.509, 19.32], [6.056, 6.565, 23.662], [9.558, 3.754, 23.715], [5.893, 7.774, 19.641], [2.56, 10.445, 22.195], [4.298, 9.428, 15.955], [6.057, 1.316, 23.665], [6.058, 5.195, 22.191], [0.154, 7.515, 14.902], [0.761, 3.959, 18.402], [3.958, 7.031, 19.386], [4.199, 1.361, 19.457], [7.807, 9.332, 21.904], [6.058, 10.445, 22.194], [9.558, 9.003, 23.716], [6.058, 3.757, 23.719], [6.12, 9.324, 18.367], [4.306, 6.606, 21.705], [9.16, 2.271, 16.659], [9.702, 0.322, 20.106], [6.463, 2.815, 16.62], [7.683, 5.102, 17.907], [4.307, 4.08, 21.905], [4.307, 7.857, 23.292], [4.493, 0.138, 17.86], [9.918, 6.391, 17.688], [7.808, 2.61, 23.293], [6.481, 7.903, 13.926], [9.49, 4.306, 17.479], [4.308, 9.33, 21.906], [2.615, 5.434, 20.044], [6.011, 4.062, 18.394], [2.772, 4.248, 18.269], [9.559, 10.445, 22.192], [0.812, 9.331, 21.906], [2.558, 5.195, 22.192], [7.807, 4.081, 21.903], [9.291, 10.337, 16.133], [2.556, 2.722, 19.73], [5.166, 7.384, 15.345], [7.508, 0.414, 18.073], [7.848, 4.655, 13.728], [9.558, 1.313, 23.665], [0.807, 6.606, 21.708], [0.577, 8.897, 17.46], [9.284, 5.802, 14.167], [6.395, 1.384, 14.289], [3.496, 6.343, 16.043], [8.991, 1.273, 11.557], [3.294, 0.653, 15.289], [0.624, 2.15, 19.73], [7.366, 9.623, 13.338], [2.417, 4.26, 12.002], [4.442, 2.876, 15.182], [7.842, 8.142, 17.948], [4.58, 5.496, 18.02], [7.412, 1.095, 16.184], [9.937, 6.471, 11.97], [4.289, 8.159, 17.61], [6.273, 9.793, 16.175], [6.313, 5.262, 20.046], [6.119, 2.531, 19.67], [1.884, 2.513, 11.387], [3.03, 4.316, 16.22], [7.877, 6.625, 19.486], [8.129, 7.28, 14.964], [3.402, 5.685, 14.078], [7.398, 2.987, 12.288]]}, "structure_after_r2SCAN": {"cell_angstrom": [10.5, 10.5, 29.0], "elements": "O O O O Si O O Si O O O Si O O Si O O Si O O O O O O O O O O Si O Si O Si O O Si O Si O O O O Si O Si O O Si O O Si Si Si O O Si O O O O O Si Si O Si Si O Si Si Si O O O O O O O O O O Hf Hf Hf Hf Hf O Hf O O Hf Hf O O O O O O O O Hf O O O Hf Hf O Hf O O Hf Hf O Hf O O Hf O O O O O O Hf O O Hf Hf Hf O O Hf Hf Hf O Hf O O O O O O O O O Zr O Zr O O Zr O O Nd O O Zr O O O O O Zr O Zr O O Nd", "tags": "01000010101100001000110010110110011101110110101010101000111111100011011021212121222121112212122222112212122111122221211112211211211122221111122111111111111111111111111", "positions_angstrom": [[1.927, 1.31, 7.672], [10.02, 9.404, 11.989], [3.949, 4.829, 5.901], [0.362, 1.265, 5.551], [1.901, 1.433, 6.039], [4.692, 8.739, 5.417], [4.963, 9.543, 13.594], [2.369, 4.428, 6.031], [0.726, 0.884, 17.628], [0.579, 6.617, 7.475], [0.249, 8.1, 9.866], [6.084, 0.076, 13.047], [9.398, 4.539, 7.252], [5.057, 4.369, 8.102], [8.849, 8.543, 6.097], [2.846, 0.21, 5.525], [0.976, 1.652, 15.181], [0.757, 1.27, 8.789], [10.086, 7.746, 5.376], [2.122, 8.178, 5.896], [1.224, 9.889, 14.057], [6.334, 5.364, 10.066], [7.41, 8.107, 5.464], [7.438, 3.297, 8.477], [5.722, 2.78, 10.182], [5.612, 6.641, 6.711], [5.115, 7.935, 9.658], [1.736, 8.048, 12.366], [5.364, 5.053, 6.671], [4.16, 6.02, 11.278], [3.644, 5.052, 12.509], [6.166, 9.104, 7.535], [8.04, 3.655, 7.0], [2.119, 1.581, 12.876], [0.025, 5.222, 9.576], [9.194, 8.249, 9.246], [9.86, 1.13, 7.984], [10.413, 1.04, 16.218], [3.384, 1.698, 10.332], [0.809, 2.706, 9.528], [2.357, 2.89, 5.478], [8.658, 9.67, 9.823], [9.442, 5.79, 10.631], [6.804, 4.389, 6.19], [1.953, 0.788, 14.238], [1.598, 4.3, 7.487], [10.103, 4.649, 15.17], [5.981, 8.136, 6.227], [5.585, 0.914, 11.757], [1.528, 5.65, 5.276], [4.921, 1.341, 10.352], [9.491, 1.085, 6.397], [6.152, 4.007, 9.206], [8.904, 10.156, 5.945], [3.611, 9.394, 7.723], [0.962, 7.053, 5.958], [4.736, 3.929, 13.001], [0.555, 0.327, 10.12], [8.508, 6.887, 9.854], [2.79, 8.21, 15.028], [8.814, 4.63, 11.537], [9.552, 10.552, 10.91], [5.51, 6.694, 10.721], [8.875, 8.168, 7.671], [4.966, 9.235, 8.614], [0.256, 5.11, 7.99], [6.386, 7.16, 11.996], [0.37, 8.117, 11.51], [3.306, 9.262, 6.123], [1.539, 8.308, 13.997], [5.239, 0.158, 9.328], [8.444, 2.309, 6.177], [2.698, 6.498, 23.21], [2.579, 0.133, 19.57], [2.694, 1.249, 23.213], [6.1, -0.027, 19.629], [6.196, 8.938, 23.269], [9.282, 2.786, 18.843], [4.443, 1.288, 21.259], [2.341, 7.955, 19.3], [9.696, 5.127, 21.739], [4.446, 2.542, 22.843], [0.947, 7.79, 22.84], [7.955, 1.397, 19.265], [7.945, 7.791, 22.84], [10.106, 7.982, 19.363], [0.878, 6.443, 18.974], [9.68, 5.36, 19.636], [7.945, 1.291, 21.258], [0.946, 2.54, 22.841], [9.649, 8.028, 16.237], [2.697, 8.939, 23.272], [2.243, 6.2, 17.302], [0.948, 4.012, 21.452], [0.942, 1.29, 21.257], [2.696, 3.69, 23.27], [9.695, 6.495, 23.211], [7.943, 6.54, 21.256], [4.394, 2.838, 17.557], [0.938, 9.448, 18.907], [6.194, 6.497, 23.211], [9.696, 3.686, 23.264], [6.099, 7.705, 19.283], [2.698, 10.377, 21.744], [4.382, 9.422, 15.671], [6.196, 1.248, 23.213], [6.196, 5.127, 21.74], [0.291, 7.444, 14.549], [0.874, 3.845, 17.934], [4.152, 6.971, 19.045], [4.35, 1.309, 19.022], [7.946, 9.264, 21.453], [6.196, 10.377, 21.743], [9.697, 8.935, 23.264], [6.197, 3.689, 23.267], [6.292, 9.205, 17.971], [4.444, 6.538, 21.254], [9.27, 2.219, 16.264], [9.838, 0.271, 19.659], [6.642, 2.672, 16.343], [7.8, 5.034, 17.485], [4.446, 4.012, 21.453], [4.446, 7.789, 22.841], [4.723, 0.167, 17.37], [10.005, 6.322, 17.304], [7.946, 2.542, 22.841], [6.597, 7.956, 13.81], [9.604, 4.245, 17.042], [4.446, 9.262, 21.454], [2.748, 5.366, 19.604], [6.128, 4.037, 18.004], [2.869, 4.192, 17.839], [9.698, 10.377, 21.741], [0.95, 9.263, 21.454], [2.696, 5.126, 21.74], [7.946, 4.013, 21.452], [9.454, 10.295, 15.733], [2.686, 2.654, 19.289], [5.224, 7.286, 15.052], [7.67, 0.29, 17.668], [7.671, 4.387, 13.9], [9.696, 1.245, 23.213], [0.945, 6.538, 21.256], [0.736, 8.804, 17.071], [9.186, 5.571, 13.763], [6.465, 1.376, 13.998], [3.53, 6.298, 15.678], [8.888, 1.371, 11.494], [3.388, 0.67, 15.014], [0.745, 2.101, 19.29], [7.38, 9.661, 12.966], [2.347, 4.33, 11.798], [4.624, 2.712, 15.062], [7.984, 8.059, 17.53], [4.671, 5.467, 17.644], [7.579, 0.981, 15.803], [10.121, 6.668, 11.888], [4.447, 8.178, 17.354], [6.447, 9.604, 15.726], [6.424, 5.207, 19.626], [6.237, 2.475, 19.249], [1.864, 2.583, 11.199], [3.197, 4.279, 15.784], [8.06, 6.563, 19.035], [8.261, 7.19, 14.63], [3.106, 5.941, 13.731], [7.282, 3.008, 12.21]]}, "notes_on_the_results": {"known_limit": "Where our DFT code holds a lanthanide's 4f shell in the core, it uses pslibrary's PAW files with an added f projector. That projector was set by agreement with VASP, so a repeat in VASP isn't wholly independent. "}, "run_times": ["melt and quench of 2 cells with the learned potential PET-MAD, 64 runs (167 atoms): 2,151 to 5,577 s each on 4 vCPUs (AMD EPYC, Intel Xeon).", "r²SCAN relaxation in our DFT code, 128 runs (167 atoms): 138 to 775 s each on 16 vCPUs (AMD EPYC, Intel Xeon).", "HSE06 single point in our DFT code, 4 runs (167 atoms): 468 to 963 s each on 16 vCPUs (AMD EPYC, Intel Xeon)."]}